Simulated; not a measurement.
{"formula": "Ba2Sn6Bi", "space_group": "P-3m1", "property": "electric field gradients and quadrupole couplings", "method": {"name": "r²SCAN", "program": "dft", "known_error": "In our tests on 74 crystals, 83 quadrupole couplings of various elements lay typically 10% from the measured ones, and within 25% four times in five, though small ones can be far off."}, "notes": ["The gradients are for atoms at rest. Vzz is the tensor's principal value of largest size. A coupling is the size of eQVzz/h, for the isotope's tabulated quadrupole moment Q (Stone, IAEA, INDC(NDS)-0833, 2021, and for Bi arXiv:2503.19488). The gradients are calculated with harder PAW data than usual, which can change the gradients at elements other than Bi by about a tenth.", "Spin–orbit coupling is left out, which can move the gradients at and beside Sn and Bi. In our tests it moved some heavy elements' by next to nothing, and Bi's in Bi₂Se₃ by over half.", "The remaining notes are on the crystal's structure and ground state.", "r²SCAN puts grey tin, the reference for Sn, about 0.1 eV per atom too far below white tin, the metal (against the real difference in Mehl et al., arXiv:2010.07168). So a metal's formation energy can be about 0.1 eV too high for each Sn atom, as our fit to measured intermetallics also finds, with a wide scatter. That changes its energy above the hull only where elemental Sn is a competing phase."], "caution": "Some of these results are doubtful; see the notes after them.", "structure": {"cell": {"a": 7.165, "c": 6.554}, "sites": [["Ba", "2d", "1/3", "2/3", 0.1455], ["Sn", "6i", 0.1885, 0.8115, 0.6526], ["Bi", "1a", 0, 0, 0]], "relaxed_in": "r²SCAN", "starting_structure": "a calculated one from the Alexandria database"}, "values": {"sites": {"Ba": {"Vzz_1e21_V_per_m2": -3.5, "asymmetry": 0.0, "isotope": "137Ba", "quadrupole_coupling_size_MHz": 19.9, "highest_NQR_line_MHz": 9.97}, "Sn": {"Vzz_1e21_V_per_m2": 10.7, "asymmetry": 0.35}, "Bi": {"Vzz_1e21_V_per_m2": 5.34, "asymmetry": 0.0, "Vzz_axis": "along c", "isotope": "209Bi", "quadrupole_coupling_size_MHz": 54.5, "highest_NQR_line_MHz": 9.08}}}, "ground_state": {"method": "r²SCAN", "program": "dft", "energy_above_hull_meV_per_atom": 84, "magnetic_order": "none"}, "notes_on_the_results": {"notes": ["At Bi, a coarser mesh of k-points changes the gradient by 14%.", "By Löwdin's projections, Bi's p orbital along the axis of Vzz holds 0.98 electrons, and the two across it 1.03 each on average. These counts move charge from anions to cations, so they compare only between sites with like neighbours, and to about 0.03 electron. In our tests an imbalance of under 0.2 electron followed the gradient poorly.", "At Ba and Sn, a coarser mesh of k-points may change the gradient by up to a quarter, or by 0.04 × 10²¹ V/m² where it is small."]}, "run_times": {"this_property": ["r²SCAN single point with electric field gradients, 2 runs (9 atoms, 800 eV cutoff): 29 s (750 k-points) and 57 s (1,440 k-points) on 16 vCPUs (AMD EPYC).", "r²SCAN single point (9 atoms, 384 k-points): 34 s on 4 vCPUs (AMD EPYC).", "Together these used 25 vCPU-minutes."]}}